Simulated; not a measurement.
{"formula": "La2MgZn", "space_group": "P4/mmm", "property": "optical response and colour of a metal", "method": {"name": "r²SCAN", "program": "dft", "known_error": "In our tests on 21 metals, its reflectance near 633 nm missed the measured one by 4 percentage points in the median, but by 19 to 28 in copper, TiN and AuAl₂, and in an earlier test by 38 in VN."}, "notes": ["The spectrum is that of independent particles, without local fields or spin–orbit coupling. The free electrons' damping isn't calculated, but taken as 0.1 eV. The transitions between bands are smeared by 0.1 eV, and their lifetimes, which would smooth peaks and dips, are left out.", "A reflectance is a flat surface's at normal incidence, and the colour is that of its mirror reflection in daylight. They and ε are means over polarisations. The film is free-standing and has that mean ε, and the sunlight is AM1.5G. The sphere is far smaller than the wavelength, and a value for a range is a mean over photon energy. The dip is the lowest clear local minimum from 390 to 750 nm, and its place is only rough.", "r²SCAN misplaces the f levels of La, so the transitions from or to them are unreliable.", "The lowest plasmon is taken as the first energy at which ε₁ rises through zero with an ε₂ under 2, or under 5 if that zero is sharp. The strongest peak of energy loss can lie far higher."], "values": {"unscreened_plasma_energy_of_free_electrons_eV": 3.45, "least_unscreened_plasma_energy_over_polarisations_eV": 3.21, "polarisation_of_plasmon_and_onset": "along c", "lowest_plasmon_eV": 4.9, "interband_onset_eV": null, "width_of_clear_window_above_plasmon_eV": 0.0, "reflectance_percent": {"450 nm": 64, "550 nm": 60, "633 nm": 61, "650 nm": 61}, "permittivity_at_633_nm": {"ε1": -6.6, "ε2": 21}, "dip_in_reflectance": {"wavelength_nm": 520, "reflectance_percent": 58}, "interband_ε2": {"0.5 eV": 60, "0.75 eV": 38, "1 eV": 34, "1.25 eV": 37, "1.5 eV": 27, "2 eV": 20, "3 eV": 7.6, "5 eV": 5.3}, "plasmonic_quality_−ε1/ε2_at_633_nm": 0.31, "colour_CIELAB": {"L*": 82, "a*": 2, "b*": -2, "C*": 3}, "sunlight_absorbed_by_an_opaque_piece_percent": 38, "daylight_through_a_10_nm_film_percent": 25, "width_of_hyperbolic_range_eV": 0.0, "absorption_of_a_small_sphere_in_water_um2_per_um3": {"400 to 700 nm": 20, "700 to 1350 nm": 4.8}, "mean_interband_ε2_from_800_to_2500_nm": 37}, "structure": {"cell": {"a": 3.834, "c": 7.85}, "sites": [["La", "2g", 0, 0, 0.2774], ["Mg", "1c", 0.5, 0.5, 0], ["Zn", "1d", 0.5, 0.5, 0.5]], "relaxed_in": "r²SCAN", "starting_structure": "a calculated one from the Alexandria database"}, "ground_state": {"method": "r²SCAN", "program": "dft", "energy_above_hull_meV_per_atom": 0, "magnetic_order": "none"}, "notes_on_the_results": {"notes": ["The free electrons' plasma energy is 3.45 eV (3.2 across c and 3.9 along c). The plasmon is given for light polarised along c, where the crystal conducts best. That polarisation's ε₁ first rises through zero at 0.77 eV, but with an ε₂ of 33 that is too damped to count as a plasmon. The lowest zero that is sharp, or has little loss, is the plasmon at 4.90 eV. By axis, the lowest plasmons are: 4.86 eV (a zero at 0.97 eV is too damped) across c and 4.90 eV (a zero at 0.77 eV is too damped) along c.", "Up to 8 eV, the mean ε₂ of the transitions between bands has a local peak of 6.8 at 5.2 eV. For light polarised along c, the ε₂ of the transitions between bands is already over 1 at 0.3 eV, the lowest energy that is looked at, so no onset is given. It is over 1 at the plasmon, so no clear window, in which it would stay under 1, opens there.", "At 633 nm, depending on the polarisation, it reflects 60% across c and 63% along c, a contrast of 2 points by the unrounded values.", "Between 0.5 and 5 eV, a small sphere of it in water absorbs with its most prominent peak at 4.60 eV, where its cross-section for each volume is 104 μm² per μm³ and ε is −1.9 + 3.7i for the polarisation that absorbs most. The sphere's plasmon needs ε₁ near −3.5 and a small ε₂.", "From 0.78 eV to 0.96 eV, ε₁ is negative for one polarisation and positive for another, and that is the widest of several such stretches. But to count as hyperbolic it has to be larger in size than ε₂ in both, and no such range is 0.05 eV wide. Within that stretch it comes nearest at 0.89 eV, where ε is −3.1 + 37i across c and 2.9 + 34i along c."]}, "run_times": {"this_property": ["r²SCAN single point with independent-particle optics (4 atoms, 512 k-points, 79 bands, k·p interpolation between the k-points): 37 s on 4 vCPUs (AMD EPYC)."]}}